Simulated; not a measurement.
{"formula": "Y2Sc4Ge3O2", "space_group": "I4/mmm", "property": "electric field gradients and quadrupole couplings", "method": {"name": "r²SCAN", "program": "our DFT code", "known_error": "In our tests on 74 crystals, none a known magnet or with a U, 83 quadrupole couplings lay typically 10% from the measured ones, but small ones can be far off, and in four salts with nearly degenerate d orbitals Fe's Mössbauer splittings were mostly 1.6 to 3 times too large."}, "notes": ["The gradients are for atoms at rest. Vzz is the tensor's principal value of largest size. A coupling is the size of eQVzz/h, for the isotope's tabulated quadrupole moment Q (Stone, IAEA, INDC(NDS)-0833, 2021). A site's number counts its element's sites in the structure's order.", "The gradients are those of the magnetic state, whose order, uneven filling of the orbitals or slight distortion can give a site a gradient or an asymmetry that the structure's symmetry forbids. Where it makes a site's atoms differ, the largest is given. An NQR line leaves out the hyperfine field of that order, which would split it."], "caution": "Some of these results are doubtful; see the notes after them.", "values": {"sites": {"Y": {"Vzz_1e21_V_per_m2": -4.28, "asymmetry": 0.0}, "Sc": {"Vzz_1e21_V_per_m2": -3.09, "asymmetry": 0.3, "Vzz_axis": "at right angles to c (towards a neighbouring O)", "isotope": "45Sc", "quadrupole_coupling_size_MHz": 16.5, "highest_NQR_line_MHz": 3.5}, "Ge1": {"Vzz_1e21_V_per_m2": 0.8, "asymmetry": 0.0, "isotope": "73Ge", "quadrupole_coupling_size_MHz": 3.8, "highest_NQR_line_MHz": 0.633}, "Ge2": {"Vzz_1e21_V_per_m2": -0.42, "asymmetry": 0.0, "isotope": "73Ge", "quadrupole_coupling_size_MHz": 1.99, "highest_NQR_line_MHz": 0.332}, "O": {"Vzz_1e21_V_per_m2": -0.24, "asymmetry": 0.0, "isotope": "17O", "quadrupole_coupling_size_MHz": 0.15, "highest_NQR_line_MHz": 0.045}}}, "structure": {"cell": {"a": 4.258, "c": 22.874}, "sites": [["Y", "4e", 0, 0, 0.3046], ["Sc", "8g", 0, 0.5, 0.0788], ["Ge", "2a", 0, 0, 0], ["Ge", "4e", 0, 0, 0.1713], ["O", "4e", 0, 0, 0.4096]], "relaxed_in": "r²SCAN", "starting_structure": "a calculated one from the Alexandria database"}, "ground_state": {"method": "r²SCAN", "program": "our DFT code", "energy_above_hull_meV_per_atom": 9, "magnetic_order": "ferromagnetic", "kind_of_order_is_decided_in_this_method": false}, "repeats": [{"of": "a calculation of field gradients", "report": ["Electric field gradients at Sc, by VASP in r²SCAN, for the crystal at rest. Vzz is the tensor's principal value of largest size, in 10²¹ V/m², and η its asymmetry. C_Q is the size of eQVzz/h, for ⁴⁵Sc, which has spin 7/2 and Q = −220 mb. Every atom is held where it was in our DFT code's calculation of the field gradients.", "Sc: Vzz = −3.29 at right angles to c (towards a neighbouring O) and η = 0.29, so ⁴⁵Sc has C_Q = 17.5 MHz and its highest NQR line at 3.71 MHz.", "Vzz at other sites: Y −4.21, Ge1 +0.75, Ge2 −0.35, O −0.20.", "In our tests in r²SCAN, gradients of over 10²¹ V/m² differed between the two codes by 2.5% in the median, and by 14% or more at one site in ten.", "The number of sites follows from the structure, which the repeat holds, so it isn't checked."]}], "notes_on_the_results": {"notes": ["At Y, Ge1, Ge2 and O, a coarser mesh of k-points may change the gradient by up to a quarter, or by 0.04 × 10²¹ V/m² where it is small.", "The remaining notes are on the crystal's structure and ground state.", "The magnetic order is undecided, since no order with opposed spins was tried. DFT often gives a metal weak moments that the real one lacks, so this one's may not be real."]}, "run_times": {"this_property": ["Our DFT code, r²SCAN single point with electric field gradients, 2 runs (11 atoms, spin-polarised): 27 s (512 k-points) and 36 s (1,125 k-points) on 16 vCPUs (AMD EPYC)."]}}